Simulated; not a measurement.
{"material": "amorphous La₀.₆Si₀.₄O₁.₀₃N₀.₄₄ on GaN", "family": "amorphous insulators on GaN and silicon carbide", "design": {"channel": "GaN", "host": "La", "guest": "Si", "share": 0.4, "nitrogen": 0.3}, "what": "band alignment of amorphous La₀.₆Si₀.₄O₁.₀₃N₀.₄₄ on GaN(0001)", "method": "The line-up is the mean of 10 stacks in r²SCAN, and the insulator's edges are the median of 6 vibrating cells in dielectric-dependent PBE0. All were quenched with the learned potential PET-MAD. The channel's edges are HSE06's, with spin–orbit coupling. The code is our DFT code, but for the channel's lattice and spin–orbit shift and the permittivity, which are VASP's. The interfaces are abrupt, with no interlayer. A stack has a gap if r²SCAN gives it over 0.3 eV at its one k-point. The others are averaged in, and the barriers are unsound if they are the majority. The optical permittivity is from r²SCAN in VASP.", "check_against_measurements": {"summary": "Barriers for holes were compared with 18 photoemission values from three groups, mostly of simple oxides on GaN. A change of insulator within one group's values was 0.63 eV off, against 1.03 eV for predicting no change, but among the metal oxides alone it was hardly better than predicting no change. Barriers for electrons failed the same check (1.6 eV off, no better than no change), and oxynitrides, the interface's own dipole and the other properties are unchecked.", "properties": {"barrier for holes": {"bar": "missed, with an error in a change of 0.63 eV, where 0.5 was allowed and predicting no change gives 1.03", "least_change_taken_as_resolved": "0.65 eV"}}, "failed": {"barrier for electrons": "an error in a change of 1.63 eV, against a bar of 0.50 and 1.60 for predicting no change"}}, "known_limit": "Against 12 measured cases on GaN and SiC, ten of this method's conduction edges were within about 0.8 eV, as often high as low. MgO's was about 3 eV too low, and that of an oxide of Al and Ti 1.5 eV too high. So a change in the barrier for electrons between insulators was no better than predicting none.", "caveats": ["By our own rule, a cell is partly crystallised if its cations' strongest Bragg peak is over half a perfect crystal's. Glassy ones have 0.15 to 0.4 of it, and some lie between.", "The hybrid's gaps of these glasses can miss those of real films by about 2 eV either way. Silica's is 9.9 eV against a measured 8.9 (Afanas'ev and Stesmans, 2000), and MgO's barriers on GaN are 2.3 eV for holes and 0.1 for electrons, against a measured 1.2 and 2.8 (Supardan and colleagues, 2019)."], "against_photoemission": "This very pair wasn't compared. In the check's La₂O₃ on GaN, the barrier for holes is 0.97 eV below one group's measured value. Nitrogen moves the valence edge, and this design may miss by another amount.", "percent_of_stacks_with_a_gap": 100.0, "channel_gap_ev": 3.154, "values": {"electron_barrier_ev": 1.692, "hole_barrier_ev": -0.434, "insulator_gap_ev": 4.412, "density_g_cm3": 5.014, "optical_permittivity": 3.985}, "standard_errors_of_sampling": {"electron_barrier_ev": 0.184, "hole_barrier_ev": 0.155, "insulator_gap_ev": 0.107, "density_g_cm3": 0.026, "optical_permittivity": 0.02}, "partly_crystallised_but_counted_with_the_rest": {"stacks": "0 of 10", "cells_of_the_glass": "0 of 6"}, "definitions": "The barrier for holes is the channel's valence edge less the insulator's, and that for electrons is the insulator's conduction edge less the channel's. By our own rule, the glass's valence edge passes over one filled level for every 20 anions, which in oxides usually puts it 0.2 to 0.7 eV under the highest, and with nitrogen can put it further. Its conduction edge passes over up to as many empty levels that are spread over fewer than ten atoms.", "run_times": ["r²SCAN and HSE06 on the channel's crystal in our DFT code (4 atoms): 11 s on 16 vCPUs (Intel Xeon).", "melt, quench and vibrations of the glass with PET-MAD, 6 runs (99 atoms): 1,996 to 2,167 s each on 4 vCPUs (AMD EPYC).", "r²SCAN relaxation of the glass in our DFT code, 6 runs (99 atoms): 148 to 774 s each on 16 vCPUs (AMD EPYC, Intel Xeon).", "levels of the glass in our DFT code, once with HSE06 and twice with dielectric-dependent PBE0, 6 runs (99 atoms): 191 to 621 s each on 16 vCPUs (AMD EPYC, Intel Xeon).", "melt and quench of the insulator on the channel with PET-MAD, 10 runs (287 atoms): 774 to 1,277 s each on 16 vCPUs (Intel Xeon).", "r²SCAN relaxation of the stack in our DFT code, 10 runs (377 atoms): 603 to 2,594 s each on 16 vCPUs (AMD EPYC, Intel Xeon)."]}